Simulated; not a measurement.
{"formula": "Ca2Cu2Al3", "space_group": "C2/m", "property": "Bader charges", "method": {"name": "r²SCAN, with Bader's analysis of the density", "program": "our DFT code", "known_error": "In our tests on over 100 crystals, our DFT code's and VASP's mean charges of an element differed by 0.01 e in the median, and by about 0.3 e at most, in perchlorates, where our DFT code's match a calculation with all the electrons."}, "notes": ["Sites are numbered by element in the order of the structure's list, and are given only where an element's atoms differ by 0.05 e or more.", "A Bader charge is not an oxidation state: in a salt it's usually smaller, and in an alloy it also counts how the atoms share the space.", "Our own script averages the atoms' charges, and gives any maximum of the density on a bond between two like atoms of a non-metal or metalloid to those atoms.", "Electrons between the atoms, as in an electride, count as an atom's unless the density has a maximum there."], "structure": {"cell": {"a": 10.71, "b": 4.137, "c": 7.231, "beta": 121.03}, "sites": [["Ca", "4i", 0.3623, 0, 0.2297], ["Cu", "4i", 0.3735, 0, 0.7982], ["Al", "2a", 0, 0, 0], ["Al", "4i", 0.1491, 0, 0.4351]], "relaxed_in": "r²SCAN", "starting_structure": "a calculated one from the Alexandria database"}, "values": {"mean_charges_e": {"Ca": 1.32, "Cu": -1.92, "Al": 0.41}, "charges_of_unlike_sites_e": {"Al1": 0.59, "Al2": 0.31}, "mean_basin_volumes_Å3": {"Ca": 15.0, "Cu": 25.7, "Al": 18.6}}, "ground_state": {"method": "r²SCAN", "program": "our DFT code", "energy_above_hull_meV_per_atom": 16, "magnetic_order": "none"}, "run_times": {"this_property": ["Our DFT code, r²SCAN single point with Bader charges (7 atoms, 672 k-points): 8 s on 16 vCPUs (AMD EPYC)."]}}